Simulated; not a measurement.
{"formula": "RhCuAuIn", "space_group": "Pmmm", "property": "Mössbauer parameters", "of": {"nucleus": "197Au"}, "method": {"name": "r²SCAN", "program": "dft", "known_error": "Those of linear gold(I) were 11 to 38% too small, and those of square-planar gold(III) up to 1.9 mm/s off, most of all where the measured one is near zero."}, "notes": ["Spin–orbit coupling is left out, which can move the gradients at and beside Au and In. In our tests it moved some heavy elements' by next to nothing, and Bi's in Bi₂Se₃ by over half."], "structure": {"cell": {"a": 3.808, "b": 3.895, "c": 4.21}, "sites": [["Rh", "1a", 0, 0, 0], ["Cu", "1d", 0.5, 0, 0.5], ["Au", "1g", 0, 0.5, 0.5], ["In", "1f", 0.5, 0.5, 0]], "relaxed_in": "r²SCAN", "starting_structure": "a calculated one from the Alexandria database"}, "values": {"sites": {"Au": {"isomer_shift_mm_per_s": null, "quadrupole_splitting_mm_per_s": 2.45, "Vzz_1e21_V_per_m2": 22.5, "asymmetry": 0.41, "Vzz_axis": "along a"}}}, "ground_state": {"method": "r²SCAN", "program": "dft", "energy_above_hull_meV_per_atom": 43, "magnetic_order": "none"}, "notes_on_the_results": {"notes": ["The parameters are for atoms at rest. Velocities are for the γ ray of 77.3 keV. The splitting has the sign of eQVzz, for the ground level's tabulated quadrupole moment Q of +547 mb (Stone, IAEA, INDC(NDS)-0833, 2021).", "At Au the isomer shift comes out as +2.07 mm/s.", "By Löwdin's projections in the DFT code, Au's d orbitals hold 9.66 electrons, and dxy + dx²−y² − (dxz + dyz)/2 − dz² is 0.00, with z along the axis of Vzz. These counts move charge from anions to cations, so they compare only between sites with like neighbours, and to about 0.03 electron. A positive imbalance makes Vzz more positive, but uneven p orbitals, which aren't counted, often outweigh it.", "The isomer shift is against a source in Pt, from the density at the nucleus by a straight line that is fitted to the measured shifts of 12 sites. It misses those by nearly a fifth of their range, so the shift isn't given as a value."]}, "run_times": {"this_property": ["r²SCAN single point with electric field gradients (4 atoms, 15,876 k-points): 2.2 min on 4 vCPUs (Intel Xeon).", "r²SCAN single point with electric field gradients on a coarser k-mesh as a check (4 atoms, 6,240 k-points): 59 s on 4 vCPUs (Intel Xeon).", "r²SCAN single point (4 atoms, 3,168 k-points): 40 s on 4 vCPUs (AMD EPYC).", "Together these used 16 vCPU-minutes."]}}